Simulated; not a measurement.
{"formula": "AgScO2", "space_group": "P6_3/mmc", "property": "Bader charges", "method": {"name": "r²SCAN, with Bader's analysis of the density", "program": "our DFT code", "known_error": "In our tests on over 100 crystals, our DFT code's and VASP's mean charges of an element differed by 0.01 e in the median, and by about 0.3 e at most, in perchlorates, where our DFT code's match a calculation with all the electrons."}, "notes": ["A Bader charge is not an oxidation state: in a salt it's usually smaller, and in an alloy it also counts how the atoms share the space.", "Our own script averages the atoms' charges, and gives any maximum of the density on a bond between two like atoms of a non-metal or metalloid to those atoms.", "The remaining notes are on the crystal's structure and ground state.", "r²SCAN puts Cu's and Ag's filled d levels too high, so such a compound's gap is typically 0.8 to 1.5 eV too narrow, and can close."], "values": {"mean_charges_e": {"Ag": 0.52, "Sc": 2.09, "O": -1.31}, "mean_basin_volumes_Å3": {"Ag": 20.2, "Sc": 8.4, "O": 13.3}}, "structure": {"cell": {"a": 3.204, "c": 12.401}, "sites": [["Ag", "2c", "1/3", "2/3", 0.25], ["Sc", "2a", 0, 0, 0], ["O", "4f", "1/3", "2/3", 0.0826]], "relaxed_in": "r²SCAN", "starting_structure": "a calculated one from the Materials Project"}, "ground_state": {"method": "r²SCAN", "program": "our DFT code", "energy_above_hull_meV_per_atom": 0, "magnetic_order": "none"}, "run_times": {"this_property": ["Our DFT code, r²SCAN single point with Bader charges (8 atoms, 432 k-points): 6 s on 4 vCPUs (AMD EPYC)."]}}